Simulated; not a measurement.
{"formula": "MoSe2", "space_group": "P6_3/mmc", "property": "relaxed structure and ground state", "method": {"name": "vdW-DF-cx", "program": "VASP 6.6.1", "in_general": "The crystal is relaxed with density functional theory in VASP, a plane-wave PAW code, using vdW-DF-cx, a nonlocal van der Waals functional, with spin. DFT starts from a learned potential's guess (PET-MAD or PET-OMat) where that lies near the starting structure, and from the starting structure too where the guess goes far. A few collinear magnetic orders are tried wherever a moment survives, and the relaxation keeps the starting symmetry unless such an order lowers it. All this is at 0 K, for perfectly ordered crystals, without zero-point energy, spin–orbit coupling or a Hubbard U. VASP gives the energies, forces and stresses, and our own optimiser moves the atoms and the cell, with the stress corrected for the finite cutoff."}, "values": {"volume_Å3_per_atom": 20.07, "density_g_per_cm3": 7.0, "formation_energy_eV_per_atom": -0.695, "band_gap_eV": 0.78, "least_direct_gap_eV": 1.46, "magnetic_order": "none"}, "structure": {"cell": {"a": 3.281, "c": 12.918}, "sites": [["Mo", "2c", "1/3", "2/3", 0.25], ["Se", "4f", "1/3", "2/3", 0.6203]], "relaxed_in": "vdW-DF-cx", "starting_structure": "a calculated one from the Materials Project", "before_relaxation": {"space_group": "P6_3/mmc", "cell": {"a": 3.322, "c": 13.543}, "sites": [["Mo", "2c", "1/3", "2/3", 0.25], ["Se", "4f", "1/3", "2/3", 0.6278]]}}, "measured": ["Measured at an unlisted temperature: a = 3.288 Å and c = 12.900 Å (James and Lavik, Acta Crystallographica 16, 1183, 1963; COD 2310945). The relaxed volume is 0.3% smaller. Only the cell is compared, since that entry's coordinates are uncertain."], "notes_on_the_results": {"notes": ["Relaxed MoSe₂: space group P6_3/mmc, 6 atoms in the primitive cell, 20.07 Å³ per atom, 7.00 g/cm³", "Neighbours: Mo has 6 Se at 2.53 Å and 6 Mo at 3.28 Å [MoSe₆ trigonal prism]. Se has 3 Mo at 2.53 Å.", "The strongest bonds, judged by their lengths, form layers, and the shortest contact between those is Se–Se at 3.64 Å.", "Formation energy: −0.695 eV per atom, from bcc Mo (space group Im-3m) and trigonal Se (space group P3_121).", "Magnetism: no moments survive from a start with parallel spins.", "Band gap (vdW-DF-cx): 0.78 eV, indirect, from Γ to a point near k = (0.18, 0.18, 0). The least direct gap is 1.46 eV, at K. Here k is in the reciprocal axes of the conventional cell."]}, "run_times": {"this_calculation": ["VASP, vdW-DF-cx single point, 2 runs (6 atoms): 29 s (400 k-points) and 32 s (72 k-points, spin-polarised, light settings) on 16 vCPUs (AMD EPYC).", "The learned potential PET-OMat, finite-difference Hessian to precondition DFT's relaxation, 3 runs (6 atoms): 8 to 9 s each on 4 vCPUs (AMD EPYC), summing to 26 s.", "VASP, vdW-DF-cx relaxation, 3 runs (6 atoms): from 51 s (98 k-points, 3 steps) to 2.9 min (72 k-points, 8 steps) on 16 vCPUs (AMD EPYC), summing to 5.0 min.", "VASP, vdW-DF-cx single point with band energies (6 atoms, 243 k-points, bands at 137 k-points): 70 s on 16 vCPUs (AMD EPYC).", "Together these used 1.9 vCPU-hours."]}}